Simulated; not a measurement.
{"formula": "LaBiCu2O2S2", "space_group": "P4mm", "property": "second-order optical susceptibility", "method": {"name": "r²SCAN perturbation theory to third order, for the electrons at low frequency with the ions held", "program": "The DFT code, with our own scripts for the figures over directions", "known_error": "In our tests on CdTe, ZnGeP₂, GaAs and ZnO, whose gaps in r²SCAN are under 1.5 eV, the largest entries were 1.2, 1.2, 1.35 and 3.2 times those measured with infrared light (ZnO's by Zu et al., arXiv:2304.14532), and a smaller entry was far rougher."}, "notes": ["The response has local fields but no excitons, and keeps r²SCAN's own gap, which is about 0.8 eV on its k-mesh, though a mesh can miss the band edges.", "d is half of χ⁽²⁾, in Voigt's notation with x, y and z along a, b and c. Symmetry, and Kleinman's at low frequency, gives the entries that aren't listed, and all change sign in the inverted crystal.", "A powder's d is Kurtz and Perry's root mean square over orientations, which ignores phase matching. The largest d is a size, without its sign.", "Copper's filled 3d levels lie too high in r²SCAN, which often makes the gap far too narrow, so the electrons' response may be several times too large.", "Where a cation has a lone pair, as Pb, Bi and Sn can, r²SCAN can greatly overstate the polar distortion, as it did in PbTiO₃ and Sn₂P₂S₆.", "The tests that give the known error had no compound of Bi.", "The values leave out spin–orbit coupling.", "The remaining notes are on the crystal's structure and ground state.", "r²SCAN binds monovalent Cu in oxides too weakly against divalent Cu and the metal, by about 0.1 eV for each Cu atom in our test against measurement. So it makes Cu₂O unstable against CuO and Cu, though the real one is stable.", "The ground state's two gaps alone don't show whether spin–orbit coupling has inverted the bands.", "r²SCAN puts Cu's and Ag's filled d levels too high, so such a compound's gap is typically 0.6 to 1.1 eV too narrow, and can close.", "With spin–orbit coupling a gap in r²SCAN is usually too narrow, unless the bands are inverted, so it needn't be nearer the real one than the gap without."], "structure": {"cell": {"a": 3.924, "c": 8.579}, "sites": [["La", "1a", 0, 0, 0], ["Bi", "1b", 0.5, 0.5, 0.2965], ["Cu", "2c", 0.5, 0, 0.6567], ["O", "2c", 0.5, 0, 0.1614], ["S", "1a", 0, 0, 0.5071], ["S", "1b", 0.5, 0.5, 0.8286]], "relaxed_in": "r²SCAN", "starting_structure": "a calculated one from the Open Quantum Materials Database"}, "values": {"powder_d_pm_per_V": 70.5, "largest_d_with_pump_and_harmonic_polarised_alike_pm_per_V": 79.0, "light_polarised_for_that_d": "at θ = 58° from z, at any φ", "d_pm_per_V": {"d31": 75.2, "d33": -47.3}, "refractive_indices_for_light_polarised": {"across c": 3.003, "along c": 2.797}, "miller_ratio_pm_per_V": 0.159}, "ground_state": {"method": "r²SCAN", "program": "dft", "energy_above_hull_meV_per_atom": 2, "magnetic_order": "none"}, "notes_on_the_results": {"notes": ["Miller's ratio is the powder's d over the cube of the mean linear susceptibility. The run bounds its own numerical error at 0.07 pm/V in an entry of d."]}, "run_times": {"this_property": ["r²SCAN DFPT Raman tensors and χ⁽²⁾ with their ground state (8 atoms, 108 k-points, 864-point k-mesh for the density and further k-points of its own for the field's response): 3.7 min on 16 vCPUs (AMD EPYC)."]}}